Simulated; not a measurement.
{"formula": "CsRbSnS3", "space_group": "C2/m", "property": "band gap", "method": {"name": "HSE06, without phonons or spin–orbit coupling, but for the values that name the coupling", "program": "dft", "known_error": "In our tests on 150 semiconductors to which it gave 1 to 4 eV, HSE06 missed the measured gap by 0.3 eV on average, and was up to about 1 eV too narrow in ionic ones."}, "notes": ["The change that spin–orbit coupling makes to the gap is from HSE06 made self-consistent with it.", "Coordinates of k are in the reciprocal axes of the conventional cell."], "values": {"band_gap_eV": 3.48, "gap_type": "direct", "valence_top_at": "Γ", "conduction_bottom_at": "Γ", "least_direct_gap_eV": 3.48, "band_gap_with_spin_orbit_eV": 3.48, "least_direct_gap_with_spin_orbit_eV": 3.48}, "structure": {"cell": {"a": 14.098, "b": 7.1, "c": 10.108, "beta": 126.68}, "sites": [["Cs", "4i", 0.1918, 0, 0.8173], ["Rb", "4i", 0.4198, 0, 0.6403], ["Sn", "4i", 0.1272, 0, 0.1951], ["S", "4g", 0, 0.2549, 0], ["S", "4i", 0.1223, 0, 0.4219], ["S", "4i", 0.3108, 0, 0.2417]], "relaxed_in": "r²SCAN+rVV10", "starting_structure": "a calculated one, made by putting other elements into a structure from the Materials Project or the Crystallography Open Database and relaxing it with the learned potential PET-OMat"}, "ground_state": {"method": "r²SCAN+rVV10", "program": "dft", "energy_above_hull_meV_per_atom": 0, "band_gap_eV": 2.8, "band_gap_with_spin_orbit_eV": 2.81, "magnetic_order": "none"}, "notes_on_the_results": {"notes": ["The valence bands are as high at the zone-boundary point k = (0, 0, 0.5), to within 0.01 eV."]}, "run_times": {"this_property": ["HSE06 single point with band energies, 2 runs (12 atoms): 11 s (12 k-points, bands at 1 k-point) and 19 s (30 k-points, bands at 5 k-points) on 16 vCPUs.", "HSE06+SOC single point with band energies (12 atoms, 12 k-points, bands at 1 k-point): 55 s on 16 vCPUs (Intel Xeon).", "Together these used 23 vCPU-minutes."]}}